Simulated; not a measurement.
{"formula": "TlRu(SO4)2", "space_group": "R-3", "property": "orbital make-up of the electronic states", "method": {"name": "r²SCAN, with Löwdin's projections of the states", "program": "our DFT code", "known_error": "In our tests on 61 crystals, our DFT code and VASP agreed within 0.05 eV on a centre and 1 point on a share nine times in ten, but another choice of orbitals often changes a share by 10 to 60% of itself, and typically moves a centre by 0.1 eV, or by 0.3 for an early metal's d and 0.7 for a metal's p."}, "notes": ["Our DFT code projects the states on free atoms' orbitals, made orthogonal by Löwdin's method, and our own script averages over energy, so counts and shares are approximate.", "A shell's centre is the mean energy of the middle 80% of its filled states, over all its element's atoms, and its marks are the means around their 10% and 90% points. Its count includes its share of the bonds, so a formally empty shell has one too.", "What a shell has below the lowest energy that is counted, as in the 2s bands of N, O and F, is left out, so its count can be short.", "Energies are from the valence-band top, and states are counted down to −12 eV, or −17 for Tl 6s. A shell may have gaps between its marks, so its centre is a mean and needn't be a level. Weight in a distant band can pull a mark far out, and the centre too.", "The shares of the highest filled and the lowest empty state are means over any states that are degenerate with them. Those within 0.3 eV can differ, since a flatter band nearby can outweigh that state.", "The rest of the states lies in shells that aren't named, such as most elements' outer s, or in no orbital, as between the atoms. Most metals' empty p shells aren't projected on, so their neighbours' counts and shares take in part of that weight.", "These states are calculated without spin–orbit coupling, which would split Tl 6p.", "The remaining notes are on the crystal's structure and ground state.", "The magnetic orders were compared without spin–orbit coupling, which is strong on Ru, and can change which is lowest.", "r²SCAN can choose the wrong magnetic order, or give one to a crystal that really has none."], "caution": "The crystal's structure or ground state is in some doubt; see the notes after the results.", "values": {"filled_shells": {"Tl 6s": {"electrons_per_atom": 2.0, "centre_eV": -3.47, "lower_mark_eV": -5.8, "upper_mark_eV": -1.9}, "Tl 6p": {"electrons_per_atom": 0.4, "centre_eV": -5.12, "lower_mark_eV": -9.3, "upper_mark_eV": -2.5}, "Ru 4d": {"electrons_per_atom": 6.2, "centre_eV": -2.08, "lower_mark_eV": -7.7, "upper_mark_eV": -0.1}, "S 3p": {"electrons_per_atom": 1.2, "centre_eV": -8.1, "lower_mark_eV": -9.2, "upper_mark_eV": -4.8}, "O 2p": {"electrons_per_atom": 4.8, "centre_eV": -4.91, "lower_mark_eV": -9.1, "upper_mark_eV": -2.3}}, "shares_within_0.3_eV_of_the_valence_band_top_percent": {"Ru 4d": 78, "O 2p": 18, "S 3p": 1, "the rest": 3}, "shares_within_0.3_eV_of_the_conduction_band_bottom_percent": {"Ru 4d": 79, "O 2p": 18, "S 3p": 1, "the rest": 2}, "shares_of_the_highest_filled_state_percent": {"Ru 4d": 76, "O 2p": 21, "the rest": 3}, "shares_of_the_lowest_empty_state_percent": {"Ru 4d": 80, "O 2p": 17, "S 3p": 2, "the rest": 2}}, "structure": {"cell": {"a": 4.783, "c": 25.207}, "sites": [["Tl", "3a", 0, 0, 0], ["Ru", "3b", 0, 0, 0.5], ["S", "6c", 0, 0, 0.2345], ["O", "6c", 0, 0, 0.2922], ["O", "18f", 0.0162, 0.3027, 0.215]], "relaxed_in": "r²SCAN", "starting_structure": "a calculated one, made by putting other elements into a structure from the Materials Project or the Crystallography Open Database and relaxing it with the learned potential PET-OMat"}, "ground_state": {"method": "r²SCAN", "program": "our DFT code", "energy_above_hull_meV_per_atom": 0, "magnetic_order": "antiferromagnetic", "kind_of_order_is_decided_in_this_method": false}, "notes_on_the_results": {"notes": ["The remaining notes are on the crystal's structure and ground state.", "The magnetic order is undecided, since the lowest states are too close to rank with confidence.", "The gap depends on the order: in r²SCAN and on the same k-points, another state, with a net moment of 1.0 μB per formula unit, has a gap that is 0.11 eV narrower.", "Without a U, the gap in r²SCAN of a compound with moments on an open d shell can be several times too narrow."]}, "run_times": {"this_property": ["Our DFT code, r²SCAN single point with density of states (24 atoms, 96 k-points, 588-point k-mesh for the density of states, spin-polarised): 76 s on 16 vCPUs (AMD EPYC)."]}}